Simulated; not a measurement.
{"formula": "LaAu6Zn6", "space_group": "Immm", "property": "plasma frequency and Fermi velocity", "method": {"name": "r²SCAN", "program": "The DFT code and BoltzTraP2 26.3.1", "known_error": "In our tests on 28 metals, its plasma frequencies missed the measured ones by 13% in the median and were mostly too high, most of all in the magnets Fe and FeSn, at 1.7 and 2.6 times the measured."}, "notes": ["BoltzTraP2 interpolated the bands from 407 irreducible k-points. The sums over the Fermi surface are at 300 K, without spin–orbit coupling. The plasma frequency is Drude's, unscreened. All electrons are taken to have one mean free path λ, which isn't calculated. Correlations that make electrons heavier are left out."], "structure": {"cell": {"a": 5.18, "b": 9.033, "c": 9.547}, "sites": [["La", "2a", 0, 0, 0], ["Au", "4g", 0, 0.3399, 0], ["Au", "4i", 0, 0, 0.3459], ["Au", "4j", 0.5, 0, 0.1847], ["Zn", "4h", 0, 0.2576, 0.5], ["Zn", "8k", 0.25, 0.25, 0.25]], "relaxed_in": "r²SCAN", "starting_structure": "a calculated one from the Open Quantum Materials Database"}, "values": {"plasma_frequency_eV": 4.69, "rms_fermi_velocity_1e5_m_per_s": 7.18, "resistivity_times_mean_free_path_1e-16_ohm_m2": 17.1, "lowest_plasma_frequency_eV": 4.12, "highest_plasma_frequency_eV": 5.56, "resistivity_times_mean_free_path_along_best_axis_1e-16_ohm_m2": 13.0, "resistivity_times_mean_free_path_along_worst_axis_1e-16_ohm_m2": 21.6}, "ground_state": {"method": "r²SCAN", "program": "dft", "energy_above_hull_meV_per_atom": 14, "magnetic_order": "none"}, "notes_on_the_results": {"notes": ["The plasma frequency is 5.56 eV along b, 4.27 along a and 4.12 along c, with a root mean square of 4.69. On their own k-mesh, these sums have 0.28 states per eV and atom at the Fermi level.", "The resistivity times λ is 13.0 × 10⁻¹⁶ Ω m² along b, 19.4 along a and 21.6 along c, with a harmonic mean of 17.1."]}, "run_times": {"this_property": ["r²SCAN single point with band energies, 5 runs (13 atoms, 256 k-points): from 12 s (bands at 72 k-points) to 34 s (bands at 320 k-points) on 16 vCPUs (AMD EPYC), summing to 2.0 min.", "BoltzTraP2, band interpolation and Boltzmann transport, 3 runs (13 atoms, 7 bands): from 5 s (72 irreducible k-points) to 9 s (407 irreducible k-points) on 4 vCPUs (AMD EPYC), summing to 20 s.", "Together these used 34 vCPU-minutes."]}}